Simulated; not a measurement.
{"formula": "Ca2Ag3AsO6", "space_group": "C2/m", "property": "orbital make-up of the electronic states", "method": {"name": "r²SCAN, with Löwdin's projections of the states", "program": "our DFT code", "known_error": "In our tests on 61 crystals, our DFT code and VASP agreed within 0.05 eV on a centre and 1 point on a share nine times in ten, but another choice of orbitals often changes a share by 10 to 60% of itself, and typically moves a centre by 0.1 eV, or by 0.3 for an early metal's d and 0.7 for a metal's p."}, "notes": ["Our DFT code projects the states on free atoms' orbitals, made orthogonal by Löwdin's method, and our own script averages over energy, so counts and shares are approximate.", "A shell's centre is the mean energy of the middle 80% of its filled states, over all its element's atoms, and its marks are the means around their 10% and 90% points. Its count includes its share of the bonds, so a formally empty shell has one too.", "What a shell has below the lowest energy that is counted, as in the 2s bands of N, O and F, is left out, so its count can be short.", "Energies are from the valence-band top, and states are counted down to −12 eV, or −17 for As 4s. A shell may have gaps between its marks, so its centre is a mean and needn't be a level. Weight in a distant band can pull a mark far out, and the centre too.", "The shares of the highest filled and the lowest empty state are means over any states that are degenerate with them. Those within 0.3 eV can differ, since a flatter band nearby can outweigh that state.", "The empty d shell of Ca is projected on for the shares, and not for the counts.", "The d shell of Ca is wide enough to take in part of the neighbours' states, so its weight in the filled states can be too high.", "The remaining notes are on the crystal's structure and ground state.", "r²SCAN puts Cu's and Ag's filled d levels too high, so such a compound's gap is typically 0.8 to 1.5 eV too narrow, and can close."], "caution": "Some of these results are doubtful; see the notes after them.", "structure": {"cell": {"a": 5.698, "b": 9.957, "c": 6.441, "beta": 108.19}, "sites": [["Ag", "2a", 0, 0, 0], ["Ag", "4g", 0, 0.3586, 0], ["Ca", "4h", 0, 0.1669, 0.5], ["As", "2d", 0, 0.5, 0.5], ["O", "4i", 0.1678, 0, 0.3358], ["O", "8j", 0.078, 0.3629, 0.336]], "relaxed_in": "r²SCAN", "starting_structure": "a calculated one from the Alexandria database"}, "values": {"filled_shells": {"Ag 4d": {"electrons_per_atom": 9.7, "centre_eV": -3.13, "lower_mark_eV": -4.4, "upper_mark_eV": -1.3}, "As 4s": {"electrons_per_atom": 0.7, "centre_eV": -9.86, "lower_mark_eV": -10.0, "upper_mark_eV": -7.8}, "As 4p": {"electrons_per_atom": 1.1, "centre_eV": -6.03, "lower_mark_eV": -6.8, "upper_mark_eV": -3.7}, "O 2p": {"electrons_per_atom": 5.1, "centre_eV": -3.09, "lower_mark_eV": -6.2, "upper_mark_eV": -1.1}}, "shares_within_0.3_eV_of_the_valence_band_top_percent": {"Ag 4d": 45, "O 2p": 40, "Ca 3d": 2, "the rest": 14}, "shares_within_0.3_eV_of_the_conduction_band_bottom_percent": {"O 2p": 20, "Ag 4d": 17, "As 4s": 7, "Ca 3d": 2, "the rest": 54}, "shares_of_the_highest_filled_state_percent": {"Ag 4d": 45, "O 2p": 41, "Ca 3d": 1, "the rest": 13}, "shares_of_the_lowest_empty_state_percent": {"Ag 4d": 19, "O 2p": 17, "As 4s": 7, "Ca 3d": 1, "the rest": 56}}, "ground_state": {"method": "r²SCAN", "program": "our DFT code", "energy_above_hull_meV_per_atom": 62, "magnetic_order": "none"}, "notes_on_the_results": {"notes": ["The rest of the states lies in shells that aren't named, such as most elements' outer s, or in no orbital, as between the atoms. At the conduction-band bottom it is so large that the named shells are a poor description. Most metals' empty p shells aren't projected on, so their neighbours' counts and shares take in part of that weight."]}, "run_times": {"this_property": ["Our DFT code, r²SCAN single point with density of states, 2 runs (12 atoms, 144 k-points, 1,296-point k-mesh for the density of states): 24 to 30 s each on 16 vCPUs (AMD EPYC).", "Of these, the runs added for the analysis of the shells (methods run: r²SCAN) used 8.0 vCPU-minutes.", "Of these, the runs added for the analysis of the band edges (methods run: r²SCAN) used 6.4 vCPU-minutes.", "A calculation may also rest on runs that weren't added for it."]}}